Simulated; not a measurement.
{"material": "amorphous SiO₂/largely crystalline HfO₂ with an oxide layer of 75% In and 25% V", "family": "dipole layers between amorphous silica and largely crystalline hafnia", "design": {"dopant": "In", "codopant": "V", "share": 25}, "added_cations_1e14_per_cm2": {"In": 5.44, "V": 1.81}, "method": "Learned potentials made this structure. NEP89 quenched the two films, and PET-MAD relaxed them, and then, with every mass set to 25 u, melted the middle of the stack at 5000 K, held it at 3200 K for 4.5 ps, cooled it to 1400 K in 9 ps and then to 100 K, and relaxed it. r²SCAN at 500 eV (PAW, Γ point, dipole correction) then relaxed it for up to 12 steps, towards 0.12 eV/Å. Atoms tagged 0 stayed where the potentials put them, and those tagged 2 moved as one body. The undoped stacks' and crystalline oxides' values were calculated beforehand in the DFT code, with the same PAW files. A threshold shift is the vacuum step of a blank, which is the same stack with a layer of HfO₂, less this stack's.", "check_against_measurements": "This method missed its check: for six elements, differences between mean shifts were 0.32 V off, where 0.25 was allowed and predicting no change gives 0.44. That supports a large change's direction, and not its size. The other quantities are unchecked. No measured shift was compared for In. No measured shift was compared for V.", "limits": "There is no silicon channel, gate metal or fixed charge, and the layer was put at the interface by hand. The potentials have no explicit long-range electrostatics. PET-MAD's energies favour large dipoles more than r²SCAN's do, so it probably exaggerates differences between layers. The slab's free faces can set its gap. The melt's height is fixed by an assumed volume for each oxide, which the added thickness mostly repeats.", "note": "This is one small glass. Its step scatters from glass to glass by 0.6 to 1.2 V, depending on the layer, so only the mean of many is a prediction. A state's shares are as the DFT code divides it among the atoms, and another division would give other shares.", "zero_of_the_shifts": "The blank only adds HfO₂ to HfO₂, which should shift nothing, yet its vacuum step lies 0.26 ± 0.05 V from that of the stack with no layer, for an unknown cause. So the zero of these shifts is unsure by about that much, and those from the blank were mostly more negative than the measured ones. This layer's mean shift is negative from the blank and positive from the stack with no layer, so the calculation doesn't show which way it moves a threshold.", "threshold_shift_of_all_cells_V": {"mean": -0.093, "standard_error": 0.066, "cells": 123, "mean_from_the_stack_with_no_layer": 0.174}, "r2SCAN": {"vacuum_step_hafnia_less_silica_eV": -1.774, "slab_gap_eV": 2.51, "highest_filled_state_shares": {"Si": 0.02, "O": 0.95, "Hf": 0.02, "In": 0.01, "V": 0.0}, "lowest_empty_state_shares": {"Si": 0.02, "O": 0.28, "Hf": 0.0, "In": 0.03, "V": 0.67}, "threshold_shift_V": 0.295, "largest_force_left_eV_per_angstrom": 0.086, "dopants": {"In": {"effective_coordination_number": 4.82, "oxygen_bond_angstrom": 2.141, "share_of_its_oxygens_on_Si": 0.39, "share_of_its_oxygens_on_Hf": 0.52}, "V": {"effective_coordination_number": 3.9, "oxygen_bond_angstrom": 1.723, "share_of_its_oxygens_on_Si": 0.38, "share_of_its_oxygens_on_Hf": 0.25}}, "Si_O_Si_bridges": 42, "oxygens_on_one_Si": 12, "O_O_bonds": 0}, "structure_from_the_learned_potentials": {"cell_angstrom": [10.5, 10.5, 29.0], "elements": "Si O Si O O O O O O Si O O Si O O O Si O O O Si O O O Si O O O O O Si O Si Si Si Si Si Si O O O O O Si Si O O O Si O O Si O Si Si O O Si O Si O O O O Si O O O O O Si O O Hf O O O O O O O O Hf Hf O Hf O O Hf O O O O O O O O O Hf Hf Hf Hf Hf Hf Hf O Hf O O O O O Hf Hf Hf Hf O O O Hf O O O Hf O O O Hf O O O O O Hf Hf O O O O Hf O Hf O O In O In O In O O O In O V V O In O O O O O O O In", "tags": "0010100110000100011111110000010100001110001101101101011001100100011011102112212211121121212121122212121112211112112122112222112222121221121212211111111111111111111111", "positions_angstrom": [[4.132, 8.754, 5.887], [2.688, 8.373, 5.186], [9.622, 9.508, 12.888], [7.721, 10.191, 6.249], [8.916, 8.2, 12.231], [3.812, 10.216, 6.495], [1.936, 1.716, 6.006], [4.172, 2.807, 10.143], [2.716, 10.362, 14.14], [5.612, 3.394, 6.599], [0.353, 2.418, 8.096], [10.269, 0.332, 6.602], [8.254, 7.881, 8.423], [9.484, 2.568, 10.3], [8.756, 3.938, 7.858], [3.432, 5.638, 8.306], [9.342, 2.672, 8.689], [3.095, 8.862, 12.049], [1.535, 6.417, 10.129], [6.543, 3.083, 10.853], [4.051, 8.894, 10.744], [5.529, 5.329, 9.997], [6.12, 3.299, 13.646], [1.023, 6.132, 12.956], [0.407, 1.832, 6.557], [3.043, 1.366, 8.275], [9.001, 9.326, 8.406], [4.945, 4.82, 6.176], [0.233, 7.231, 5.507], [1.385, 4.187, 11.262], [9.237, 6.753, 5.946], [3.377, 8.103, 9.526], [8.638, 3.799, 6.231], [2.546, 6.866, 8.931], [3.883, 5.871, 6.751], [1.753, 7.31, 6.033], [0.794, 5.746, 11.438], [6.713, 2.486, 12.357], [4.248, 10.461, 10.247], [9.83, 2.774, 5.73], [2.514, 5.866, 5.855], [5.71, 3.415, 8.204], [2.261, 1.496, 10.963], [2.283, 8.963, 13.44], [7.04, 8.724, 6.029], [4.505, 5.813, 12.297], [8.93, 10.0, 14.258], [8.46, 1.379, 8.211], [5.479, 3.715, 9.782], [0.67, 9.051, 13.178], [4.424, 7.41, 6.775], [8.48, 6.913, 11.366], [5.634, 8.903, 5.225], [5.604, 6.372, 11.282], [9.493, 1.829, 11.756], [9.16, 6.843, 7.568], [8.917, 5.226, 5.518], [3.472, 1.356, 9.854], [8.003, 7.385, 9.895], [3.354, 1.25, 6.707], [6.888, 8.104, 7.551], [9.684, 5.846, 11.155], [7.098, 3.296, 5.934], [4.581, 2.198, 6.195], [8.854, 0.055, 7.361], [0.028, 8.434, 19.398], [6.221, 0.973, 12.672], [1.863, 7.658, 7.652], [7.117, 6.225, 11.945], [5.389, 7.982, 11.0], [3.186, 0.244, 15.659], [8.114, 7.74, 5.283], [9.15, 1.576, 23.76], [6.839, 1.517, 18.297], [8.074, 4.957, 20.168], [6.341, 1.573, 23.81], [9.151, 5.078, 23.758], [5.321, 8.508, 20.008], [1.411, 3.324, 21.999], [3.906, 8.574, 23.761], [5.629, 10.294, 18.173], [0.112, 1.509, 19.943], [1.569, 8.804, 18.0], [10.445, 10.322, 23.387], [8.141, 3.283, 18.188], [4.242, 3.332, 19.61], [3.901, 1.58, 23.756], [5.298, 5.183, 19.633], [7.778, 1.575, 22.287], [8.077, 1.521, 20.048], [3.942, 6.824, 21.801], [2.173, 1.461, 16.247], [9.157, 8.576, 23.761], [5.325, 1.587, 19.895], [2.498, 6.885, 17.954], [3.898, 5.078, 23.762], [6.34, 5.074, 23.812], [3.936, 3.331, 21.801], [6.875, 4.873, 18.357], [5.195, 6.825, 23.387], [6.707, 8.571, 18.492], [2.53, 5.076, 22.285], [9.465, 3.283, 19.66], [9.254, 6.863, 19.775], [4.011, 6.905, 19.587], [6.661, 3.325, 21.998], [10.448, 6.825, 23.383], [5.13, 7.28, 17.789], [8.181, 10.12, 18.226], [2.7, 10.436, 18.52], [0.371, 3.267, 18.152], [9.187, 3.324, 21.804], [1.567, 4.978, 18.222], [1.56, 1.628, 18.443], [7.778, 5.075, 22.287], [4.27, 10.32, 19.736], [9.19, 10.323, 21.803], [1.091, 5.075, 23.808], [1.264, 5.082, 16.164], [9.508, 10.296, 19.693], [1.091, 1.574, 23.814], [6.347, 8.576, 23.813], [6.664, 10.324, 21.995], [5.19, 3.325, 23.385], [7.473, 8.382, 16.42], [5.647, 3.208, 18.028], [6.666, 6.826, 22.0], [5.198, 10.323, 23.385], [1.414, 10.325, 21.999], [3.941, 10.322, 21.804], [8.871, 6.673, 14.732], [9.191, 6.826, 21.801], [3.996, 5.099, 15.605], [2.533, 8.576, 22.287], [2.527, 1.575, 22.288], [2.778, 1.814, 20.129], [2.767, 5.103, 20.018], [1.417, 6.827, 21.993], [8.049, 8.622, 20.212], [10.441, 3.324, 23.387], [0.281, 8.244, 16.435], [7.782, 8.575, 22.288], [1.097, 8.573, 23.81], [2.753, 8.496, 20.081], [2.667, 3.484, 15.653], [3.1, 9.285, 16.454], [5.254, 5.087, 14.004], [2.552, 7.682, 14.44], [9.178, 9.861, 16.305], [5.882, 7.044, 14.679], [2.732, 3.095, 13.495], [8.323, 2.494, 12.612], [3.938, 7.252, 16.034], [2.899, 3.388, 17.983], [7.414, 6.878, 15.545], [1.829, 2.775, 12.115], [9.517, 0.21, 11.757], [0.593, 6.721, 14.908], [7.821, 6.779, 18.435], [0.013, 5.347, 19.432], [0.317, 2.209, 12.674], [7.082, 5.416, 16.375], [0.234, 0.034, 17.837], [7.566, 1.104, 16.337], [4.61, 0.969, 15.627], [6.418, 1.06, 14.702]]}, "structure_after_r2SCAN": {"cell_angstrom": [10.5, 10.5, 29.0], "elements": "Si O Si O O O O O O Si O O Si O O O Si O O O Si O O O Si O O O O O Si O Si Si Si Si Si Si O O O O O Si Si O O O Si O O Si O Si Si O O Si O Si O O O O Si O O O O O Si O O Hf O O O O O O O O Hf Hf O Hf O O Hf O O O O O O O O O Hf Hf Hf Hf Hf Hf Hf O Hf O O O O O Hf Hf Hf Hf O O O Hf O O O Hf O O O Hf O O O O O Hf Hf O O O O Hf O Hf O O In O In O In O O O In O V V O In O O O O O O O In", "tags": "0010100110000100011111110000010100001110001101101101011001100100011011102112212211121121212121122212121112211112112122112222112222121221121212211111111111111111111111", "positions_angstrom": [[4.132, 8.754, 5.887], [2.688, 8.373, 5.186], [9.658, 9.56, 12.638], [7.721, 10.191, 6.249], [8.914, 8.236, 12.086], [3.812, 10.216, 6.495], [1.936, 1.716, 6.006], [4.236, 2.781, 10.176], [2.585, 10.568, 13.869], [5.612, 3.394, 6.599], [0.353, 2.418, 8.096], [10.269, 0.332, 6.602], [8.254, 7.881, 8.423], [9.508, 2.661, 10.283], [8.756, 3.938, 7.858], [3.432, 5.638, 8.306], [9.342, 2.672, 8.689], [3.168, 8.992, 11.898], [1.524, 6.459, 10.111], [6.674, 3.145, 10.726], [4.156, 8.909, 10.635], [5.48, 5.338, 10.04], [6.169, 3.291, 13.495], [1.051, 6.059, 12.878], [0.407, 1.832, 6.557], [3.043, 1.366, 8.275], [9.001, 9.326, 8.406], [4.945, 4.82, 6.176], [0.233, 7.231, 5.507], [1.38, 4.162, 11.112], [9.237, 6.753, 5.946], [3.446, 8.071, 9.478], [8.638, 3.799, 6.231], [2.546, 6.866, 8.931], [3.883, 5.871, 6.751], [1.753, 7.31, 6.033], [0.793, 5.71, 11.363], [6.772, 2.495, 12.201], [4.38, 10.457, 10.112], [9.83, 2.774, 5.73], [2.514, 5.866, 5.855], [5.71, 3.415, 8.204], [2.292, 1.432, 10.869], [2.284, 9.115, 13.217], [7.04, 8.724, 6.029], [4.63, 5.838, 12.44], [9.022, 10.172, 13.972], [8.46, 1.379, 8.211], [5.5, 3.738, 9.767], [0.686, 9.038, 12.9], [4.424, 7.41, 6.775], [8.487, 6.892, 11.313], [5.634, 8.903, 5.225], [5.624, 6.372, 11.324], [9.545, 1.839, 11.676], [9.16, 6.843, 7.568], [8.917, 5.226, 5.518], [3.553, 1.337, 9.816], [7.959, 7.323, 9.857], [3.354, 1.25, 6.707], [6.888, 8.104, 7.551], [9.685, 5.826, 11.112], [7.098, 3.296, 5.934], [4.581, 2.198, 6.195], [8.854, 0.055, 7.361], [0.043, 8.703, 19.054], [6.208, 0.996, 12.429], [1.863, 7.658, 7.652], [7.161, 6.2, 11.955], [5.445, 7.975, 10.99], [3.138, 0.47, 15.352], [8.114, 7.74, 5.283], [9.172, 1.85, 23.335], [6.893, 1.794, 17.929], [8.076, 5.313, 19.716], [6.364, 1.848, 23.385], [9.173, 5.352, 23.332], [5.322, 8.79, 19.603], [1.434, 3.599, 21.573], [3.929, 8.849, 23.336], [5.664, 10.572, 17.784], [0.136, 1.79, 19.552], [1.632, 9.035, 17.677], [10.468, 10.597, 22.962], [8.169, 3.565, 17.797], [4.276, 3.591, 19.22], [3.924, 1.855, 23.331], [5.323, 5.441, 19.241], [7.801, 1.85, 21.862], [8.112, 1.817, 19.669], [3.965, 7.098, 21.376], [2.15, 1.707, 15.922], [9.179, 8.851, 23.336], [5.368, 1.855, 19.517], [2.585, 7.125, 17.576], [3.921, 5.353, 23.336], [6.362, 5.348, 23.386], [3.958, 3.606, 21.376], [6.858, 5.12, 17.915], [5.218, 7.099, 22.962], [6.722, 8.876, 18.096], [2.552, 5.35, 21.86], [9.492, 3.574, 19.256], [9.25, 7.123, 19.307], [4.067, 7.156, 19.199], [6.684, 3.6, 21.572], [10.47, 7.099, 22.957], [5.251, 7.479, 17.416], [8.217, 10.428, 17.905], [2.71, 10.705, 18.171], [0.402, 3.543, 17.789], [9.21, 3.598, 21.378], [1.608, 5.233, 17.87], [1.584, 1.897, 18.05], [7.8, 5.35, 21.862], [4.302, 10.609, 19.335], [9.212, 10.598, 21.378], [1.114, 5.35, 23.383], [1.302, 5.301, 15.85], [9.571, 10.574, 19.316], [1.113, 1.848, 23.389], [6.37, 8.851, 23.387], [6.687, 10.598, 21.57], [5.213, 3.6, 22.96], [7.437, 8.853, 16.063], [5.668, 3.457, 17.641], [6.688, 7.101, 21.575], [5.22, 10.598, 22.96], [1.437, 10.6, 21.574], [3.963, 10.596, 21.379], [8.849, 6.968, 14.63], [9.213, 7.101, 21.376], [4.091, 5.289, 15.397], [2.556, 8.851, 21.862], [2.55, 1.85, 21.862], [2.816, 2.084, 19.73], [2.803, 5.362, 19.638], [1.44, 7.101, 21.568], [8.027, 8.8, 19.77], [10.464, 3.598, 22.962], [0.296, 8.45, 16.169], [7.805, 8.85, 21.863], [1.12, 8.848, 23.385], [2.76, 8.736, 19.663], [2.725, 3.744, 15.324], [3.113, 9.512, 16.143], [5.674, 5.178, 14.073], [2.56, 7.855, 14.215], [9.243, 10.143, 15.99], [5.992, 7.345, 14.526], [2.818, 3.109, 13.273], [8.362, 2.429, 12.564], [4.002, 7.428, 15.681], [2.931, 3.635, 17.613], [7.45, 7.191, 15.488], [1.868, 2.754, 11.961], [9.599, 0.235, 11.491], [0.602, 6.942, 14.678], [7.96, 7.033, 17.721], [0.046, 5.628, 19.062], [0.37, 2.214, 12.59], [6.968, 5.477, 15.919], [0.277, 0.284, 17.461], [7.614, 1.376, 16.008], [4.56, 1.188, 15.309], [6.386, 1.136, 14.459]]}, "run_times": ["melt and quench of 2 cells with the learned potential PET-MAD, 64 runs (166 atoms): 2,128 to 5,548 s each on 4 vCPUs (AMD EPYC, Intel Xeon).", "r²SCAN relaxation, 127 runs (166 atoms): 118 to 1,987 s each on 16 vCPUs (AMD EPYC, Intel Xeon).", "HSE06 single point, 4 runs (166 atoms): 522 to 996 s each on 16 vCPUs (AMD EPYC, Intel Xeon)."]}